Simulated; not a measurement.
{"formula": "NaBiCl4", "space_group": "C2/c", "property": "spin–orbit splittings at the band edges", "method": {"name": "r²SCAN with spin–orbit coupling", "program": "dft", "known_error": "In our tests on 11 semiconductors with no atom heavier than tellurium, r²SCAN's split-off energies were typically 5% under the measured ones (in Carrier and Wei, arXiv:cond-mat/0403409), while its gaps are usually too narrow, and its spin splittings have had only one test against measurement (Sakano et al., arXiv:1205.3005)."}, "notes": ["The bands, and so the gap, were made self-consistent with spin–orbit coupling, with no atom moved.", "The crystal has an inversion, which with time reversal keeps every level twofold, so no band's spins are split.", "Coordinates of k are in the reciprocal axes of the conventional cell.", "The remaining notes are on the crystal's structure and ground state.", "Without spin–orbit coupling, the gap in r²SCAN+rVV10 of a compound of Pb, Bi or Po can be far wider than the real one, as it is in PbTe and Bi₂Te₃.", "With spin–orbit coupling a gap in r²SCAN+rVV10 is usually too narrow, so it needn't be nearer the real one than the gap without."], "caution": "The crystal's structure or ground state is in some doubt; see the notes after the results.", "values": {"r²SCAN_gap_without_the_coupling_eV": 4.29, "r²SCAN_gap_with_the_coupling_eV": 3.2, "valence_top_at": "near k = (0.25, 1, −0.19)", "conduction_bottom_at": "zone-boundary point k = (0, 1, 0)", "valence_spin_splitting_meV": 0, "valence_spin_splitting_coefficient_α_eV_Å": 0, "conduction_spin_splitting_meV": 0, "conduction_spin_splitting_coefficient_α_eV_Å": 0}, "structure": {"cell": {"a": 7.642, "b": 16.182, "c": 6.998, "beta": 124.63}, "sites": [["Na", "4e", 0, 0.0623, 0.25], ["Bi", "4e", 0, 0.8209, 0.25], ["Cl", "8f", 0.2337, 0.0666, 0.7352], ["Cl", "8f", 0.2361, 0.187, 0.2228]], "relaxed_in": "r²SCAN+rVV10", "starting_structure": "a calculated one from the Alexandria database"}, "ground_state": {"method": "r²SCAN+rVV10", "program": "dft", "energy_above_hull_meV_per_atom": 24, "magnetic_order": "none"}, "notes_on_the_results": {"notes": ["Without the coupling, neither edge is a threefold level that lies clear of the other bands, so no split-off energy is given.", "The remaining notes are on the crystal's structure and ground state.", "The crystal lies 24 meV per atom above another structure of this formula, one from our own calculations in space group P-1."]}, "run_times": {"this_property": ["r²SCAN single point, 2 runs (12 atoms): 10 s (36 k-points) and 24 s (120 k-points) on 4 vCPUs (Intel Xeon).", "r²SCAN single point with band energies (12 atoms, 36 k-points, bands at 73 k-points): 10 s on 16 vCPUs (Intel Xeon).", "r²SCAN single point with band energies, 3 runs (12 atoms, 36 k-points): from 13 s to 25 s (both of those: bands at 15 k-points) on 4 vCPUs (Intel Xeon), summing to 58 s.", "r²SCAN+SOC single point with band energies (12 atoms, 36 k-points, with a search for the band edges over many further k-points): 20 s on 16 vCPUs (Intel Xeon).", "Together these used 14 vCPU-minutes."]}}